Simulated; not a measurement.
{"formula": "C4H6CuN8", "space_group": "P2_1/c", "property": "Bader charges", "method": {"name": "r²SCAN+rVV10, with Bader's analysis of the density", "program": "our DFT code", "known_error": "In our tests on over 100 crystals, our DFT code's and VASP's mean charges of an element differed by 0.01 e in the median, and by about 0.3 e at most, in perchlorates, where our DFT code's match a calculation with all the electrons."}, "notes": ["Sites are numbered by element in the order of the structure's list, and are given only where an element's atoms differ by 0.05 e or more.", "A Bader charge is not an oxidation state: in a salt it's usually smaller, and in an alloy it also counts how the atoms share the space.", "Our own script averages the atoms' charges, and gives any maximum of the density on a bond between two like atoms of a non-metal or metalloid to those atoms.", "The remaining notes are on the crystal's structure and ground state.", "Without a U, the gap in r²SCAN+rVV10 of a compound with moments on an open d shell can be several times too narrow.", "r²SCAN+rVV10 can choose the wrong magnetic order, or give one to a crystal that really has none."], "caution": "The crystal's structure or ground state is in some doubt; see the notes after the results.", "structure": {"cell": {"a": 6.709, "b": 9.668, "c": 6.736, "beta": 110.38}, "sites": [["Cu", "2a", 0, 0, 0], ["C", "4e", 0.1375, 0.2133, 0.4071], ["C", "4e", 0.2612, 0.505, 0.0179], ["N", "4e", 0.1141, 0.1667, 0.9052], ["N", "4e", 0.1482, 0.0826, 0.3792], ["N", "4e", 0.2788, 0.5922, 0.5501], ["N", "4e", 0.3565, 0.5941, 0.1282], ["H", "4e", 0.2956, 0.6905, 0.6088], ["H", "4e", 0.3075, 0.5959, 0.4107], ["H", "4e", 0.3938, 0.5317, 0.6522]], "relaxed_in": "r²SCAN+rVV10", "starting_structure": "a measured one from the Crystallography Open Database"}, "values": {"mean_charges_e": {"Cu": 1.18, "C": 1.78, "N": -1.37, "H": 0.44}, "charges_of_unlike_sites_e": {"C1": 1.81, "C2": 1.76, "N1": -1.4, "N2": -1.54, "N3": -1.16, "N4": -1.39}, "mean_basin_volumes_Å3": {"Cu": 9.8, "C": 7.2, "N": 17.8, "H": 3.3}}, "ground_state": {"method": "r²SCAN+rVV10", "program": "our DFT code", "energy_above_hull_meV_per_atom": 222, "magnetic_order": "ferromagnetic", "kind_of_order_is_decided_in_this_method": false}, "notes_on_the_results": {"notes": ["The remaining notes are on the crystal's structure and ground state.", "Its volume ends 10% smaller and its cell's c ends 7% shorter than in the measured structure from which it began. The calculation leaves out thermal and zero-point expansion.", "The magnetic order is undecided, since the lowest states are too close to rank with confidence.", "The gap depends on the order: in r²SCAN+rVV10 and on the same k-points, another state, with opposed spins and no net moment, has a gap that is 0.08 eV wider."]}, "run_times": {"this_property": ["Our DFT code, r²SCAN+rVV10 single point with Bader charges (38 atoms, 96 k-points, spin-polarised): 59 s on 16 vCPUs (AMD EPYC)."]}}